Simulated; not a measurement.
{"formula": "AgAlTeSe", "space_group": "I2_12_12_1", "property": "point defect", "of": {"defect": "Mg on Al's site"}, "method": {"name": "r²SCAN+rVV10 supercell at one k-point, searched from several starting structures in PBEsol, corrected for its size, and set against HSE06's band edges", "program": "VASP 6.6.1, with our DFT code for the band edges and the permittivity, and pydefect 0.10.1 for the correction", "known_error": "Twenty-four acceptors' levels were 0.26 eV from measured ones on average, and mostly too deep; formation energies were 0.5 eV off for Schottky and Frenkel pairs, nearly all in halides, and a like calculation of neutral oxygen vacancies was 0.8 eV off."}, "notes": ["Charges from +1 to −1 were calculated, in a supercell of 48 atoms whose images lie 11.4 Å apart. There, at one mean-value k-point, away from Γ, VASP relaxed eight defect structures with PBEsol, and then, with r²SCAN+rVV10, the best at each charge that the defect held. A relaxation stops, often at its first step in the second functional, once it is predicted to gain under 4 meV more in the first or 8 meV in the second, and that gain is counted. One that runs out of steps may have up to 50 meV left. The size correction (after Kumagai and Oba) uses a static permittivity of 8.8 to 9.2 by axis.", "Only the nearest neighbours are listed, so longer bonds may be left out.", "The remaining notes are on the crystal's structure and ground state.", "r²SCAN+rVV10 puts Cu's and Ag's filled d levels too high, so such a compound's gap is typically 0.6 to 1.1 eV too narrow, and can close.", "With spin–orbit coupling a gap in r²SCAN+rVV10 is usually too narrow, so it needn't be nearer the real one than the gap without."], "values": {"host_band_gap_eV": 2.07, "stable_charges": [0, -1], "transition_levels": [{"charges": "0/-1", "above_valence_band_eV": 0.1, "below_conduction_band_eV": 1.97, "kind": "shallow acceptor"}], "formation_energy_with_fermi_level_at_valence_band_top_eV": {"0": 1.59, "-1": 1.69}, "formation_energy_with_fermi_level_in_mid_gap_eV": 0.65, "growth_for_these_energies": {"favours_the_defect": "most", "chemical_potentials_from_elements_at_0_K_eV": {"Mg": -2.4, "Al": -1.47}, "in_equilibrium_with": ["the phases into which the crystal would decompose, in its place", "elemental Te", "solid AgAlTe₂ from the Materials Project", "solid Ag₂Te from our own calculations", "solid Al₂Se₃ (structure by analogy)", "solid MgAl₂Se₄ (structure by analogy)"]}}, "structure": {"cell": {"a": 6.078, "b": 6.281, "c": 11.382}, "sites": [["Ag", "4c", 0, 0.25, 0.1107], ["Al", "4c", 0, 0.25, 0.6164], ["Te", "4a", 0.7328, 0, 0.25], ["Se", "4b", 0.25, 0.9593, 0]], "relaxed_in": "r²SCAN+rVV10", "starting_structure": "a calculated one, made by putting other elements into a structure from the Materials Project or the Crystallography Open Database and relaxing it with the learned potential PET-OMat"}, "ground_state": {"method": "r²SCAN+rVV10", "program": "our DFT code", "energy_above_hull_meV_per_atom": 27, "magnetic_order": "none"}, "notes_on_the_results": {"notes": ["Aligned by the mean electrostatic potential, HSE06's valence-band top lies 0.36 eV below r²SCAN+rVV10's, and its conduction-band bottom 0.14 eV above r²SCAN+rVV10's, whose gap is 1.57 eV with the supercell's settings. These values leave out spin–orbit coupling, which narrows the ground state's gap by 0.14 eV. Unless it is said below, a deep level stays put while those edges move, so its depth changes by that edge's shift.", "The level (0/−1) is shallow: no deeper state of its hole was found by a search that began in PBEsol, and a hydrogen-like model with a calculated band mass of 0.57 free-electron masses binds it by roughly 0.095 eV.", "At a charge of −1, it has 2 Se at 2.53 Å and 2 Te at 2.73 Å, where Al had 2 Se at 2.41 Å and 2 Te at 2.60 Å.", "These energies put the crystal 27 meV per atom above its competing phases of other formulas, which is within the functional's error, so it is taken as level with them, which narrows the chemical potentials' range or fixes them.", "With the Fermi level less than 0.38 eV below the conduction-band bottom its energy is below zero, so it would form until it had pushed the Fermi level back."]}, "run_times": {"this_property": ["Our DFT code, r²SCAN single point, 2 runs (8 atoms): 12 s (48 k-points) and 19 s (180 k-points) on 4 vCPUs (AMD EPYC).", "Our DFT code, r²SCAN single point with band energies, 2 runs (8 atoms, 48 k-points): 9 s (bands at 4 k-points) and 21 s (bands at 76 k-points) on 4 vCPUs (AMD EPYC).", "Our DFT code, HSE06 single point with band energies (8 atoms, 48 k-points, bands at 2 k-points): 57 s on 16 vCPUs (AMD EPYC).", "Our DFT code, r²SCAN single point with band energies (8 atoms, 5×5×5 k-mesh, bands at 4 k-points): 12 s on 4 vCPUs (AMD EPYC).", "Our DFT code, r²SCAN DFPT Γ-point phonons, permittivity and Born charges with their ground state (8 atoms, 72 k-points, 6×6×6 k-mesh for the density and further k-points of its own for the field's response): 56 s on 16 vCPUs (AMD EPYC).", "pydefect, finite-size charge corrections, 7 runs: 2 to 3 s each on 4 vCPUs (Intel Xeon), summing to 16 s.", "Its runs, timed or not, include those on the perfect crystal, and any on an element, but not those behind its hull of competing phases."]}}